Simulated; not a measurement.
{"formula": "Li3DySb2", "space_group": "P-3m1", "property": "point defect", "of": {"defect": "Li on Dy's site"}, "method": {"name": "HSE06 supercell at one k-point, with the atoms held where r²SCAN left them after a search in PBEsol, and corrected for its size", "program": "VASP 6.6.1, with our DFT code for the band gap and the permittivities, and pydefect 0.10.1 for the correction", "known_error": "This sort of defect wasn't checked systematically, but donors' levels deeper than 0.1 eV were 0.3 eV from measured ones on average, and anion vacancies' 0.5 eV; those tests had no host whose gap r²SCAN closes."}, "notes": ["Charges from 0 to −2 were calculated, in a supercell of 54 atoms whose images lie 10.6 Å apart. There, at one mean-value k-point, away from Γ, VASP relaxed eight defect structures with PBEsol, and then, with r²SCAN, the best at each charge that the defect held. A relaxation stops, often at its first step in the second functional, once it is predicted to gain under 4 meV more in the first or 8 meV in the second, and that gain is counted. One that runs out of steps may have up to 50 meV left. The size correction (after Kumagai and Oba) uses a static permittivity of 24 to 28 by axis, from our DFT code's perturbation theory with r²SCAN. That functional gives this crystal next to no gap, so the permittivity is a rough one, from a coarse k-mesh that avoids the points of high symmetry.", "The remaining notes are on the crystal's structure and ground state.", "Dy is calculated as trivalent, with its 4f electrons held in the core, so their moment and levels are left out. Its PAW file is pslibrary's, regenerated with an added f projector that was set by agreement with VASP.", "The ground state's values with spin–orbit coupling are our DFT code's without it, plus the changes that VASP finds in r²SCAN, since our DFT code can't add it with our PAW files that hold 4f electrons in the core."], "caution": "Some of these results are doubtful; see the notes after them.", "structure": {"cell": {"a": 4.527, "c": 7.172}, "sites": [["Li", "1a", 0, 0, 0], ["Li", "2d", "1/3", "2/3", 0.1475], ["Dy", "1b", 0, 0, 0.5], ["Sb", "2d", "1/3", "2/3", 0.7479]], "relaxed_in": "r²SCAN", "starting_structure": "a calculated one from the Materials Project"}, "values": {"host_band_gap_eV": 0.12, "stable_charges": [0, -1, -2], "further_charges_may_be_stable": true, "transition_levels": [{"charges": "0/-1", "above_valence_band_eV": 0.0, "below_conduction_band_eV": 0.12, "kind": "shallow acceptor"}, {"charges": "-1/-2", "above_valence_band_eV": 0.02, "below_conduction_band_eV": 0.1, "kind": "shallow acceptor"}]}, "ground_state": {"method": "r²SCAN", "program": "our DFT code", "energy_above_hull_meV_per_atom": 0, "magnetic_order_without_4f_moments": "none"}, "notes_on_the_results": {"notes": ["VASP then ran HSE06 on two of the defect's structures and on the perfect cell, with the atoms held. Those are the states that were stable in r²SCAN or might become so, and the hybrid hasn't tested any other charge. The valence-band top is the perfect cell's highest level, moved by r²SCAN's step from its k-point to the true top, and the gap of 0.1 eV is HSE06's by our DFT code. Spin–orbit coupling is left out, and may narrow that gap by up to a few tenths of an eV. The 4f electrons of Dy are held in the core, so any band edge, level or trapping that they would bring is left out.", "As the Fermi level rises through the gap, the defect's charge goes from 0 to −1, then −2. (0/−1) is shallow: no deeper state of its hole was found, and a hydrogen-like model with a calculated band mass of 0.23 free-electron masses binds it by under 0.01 eV. (−1/−2) is shallow: no deeper state of its hole was found, and a hydrogen-like model with a calculated band mass of 0.23 free-electron masses binds it by roughly 0.02 eV. No positive state was found to be stable in the gap.", "Counting from the valence-band top, the study from r²SCAN's energies, in the same gap, has (0/−1) shallow, under 0.01 eV from the valence-band top by a hydrogen-like model; (−1/−2) shallow, about 0.02 eV from the valence-band top by a hydrogen-like model.", "At a charge of −2, it has 6 Sb at 3.17 to 3.21 Å and 8 Li at 3.43 to 3.60 Å, where Dy had 6 Sb at 3.16 Å and 8 Li at 3.59 to 3.64 Å.", "In HSE06 some of the charge is in a band at a charge of −1, so that state is left out.", "No run was made at a positive charge, since the search stops where PBEsol shows no level of the defect's own for more holes, so such a state isn't ruled out.", "These further numbers aren't settled. A state at a charge of −1 isn't counted, since some of the charge is in a band. If it is counted, then by HSE06's own states, at −1 and −2, (−1/−2) lies 0.02 eV inside the valence band. The energy of so spread a hole depends on the cell. At its one k-point, the perfect crystal's highest filled level lies 0.37 eV below the valence-band top, and the hole gains up to 0.11 eV by exchange with itself.", "With so narrow a gap in r²SCAN the bands are far from parabolic, so the band mass is rough, and so is a shallow level's depth. Only the nearest neighbours are listed, so longer bonds may be left out.", "A shallow level's depth isn't the hybrid's own, since the model takes its mass and permittivity from the study in r²SCAN. The level (−1/−2) lies so near the conduction-band bottom that the charge −2 may not be stable.", "In r²SCAN the crystal's bands meet or nearly do, so its step to the valence-band top is rough.", "The remaining notes are on the crystal's structure and ground state.", "The ground state's bands, in r²SCAN, touch or overlap only slightly, and that functional can close a real gap."]}, "run_times": {"this_property": ["Our DFT code, r²SCAN single point, 2 runs (6 atoms): 6 s (100 k-points) and 8 s (384 k-points) on 4 vCPUs (AMD EPYC).", "Our DFT code, HSE06 single point with band energies (6 atoms, 144 k-points, bands at 1 k-point): 38 s on 16 vCPUs (AMD EPYC).", "Our DFT code, r²SCAN single point with band energies (6 atoms, 196 k-points, bands at 4 k-points): 7 s on 4 vCPUs (AMD EPYC).", "Our DFT code, r²SCAN DFPT permittivity and Born charges with their ground state (6 atoms, 75 k-points): 1.8 min on 4 vCPUs (AMD EPYC).", "Our DFT code, r²SCAN DFPT Γ-point phonons with their ground state (6 atoms, 75 k-points): 4.2 min on 4 vCPUs (AMD EPYC).", "pydefect, finite-size charge corrections, 8 runs: 2 to 3 s each on 4 vCPUs (AMD EPYC), summing to 18 s.", "Its runs, timed or not, include those on the perfect crystal, and the semilocal search for the defect's structures."]}}